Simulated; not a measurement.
{"formula": "BaRhZn", "space_group": "P-6m2", "property": "orbital make-up of the electronic states", "method": {"name": "r²SCAN, with Löwdin's projections of the states", "program": "our DFT code", "known_error": "In our tests on 61 crystals, our DFT code and VASP agreed within 0.05 eV on a centre and 1 point on a share nine times in ten, but another choice of orbitals often changes a share by 10 to 60% of itself, and typically moves a centre by 0.1 eV, or by 0.3 for an early metal's d and 0.7 for a metal's p."}, "notes": ["Our DFT code projects the states on free atoms' orbitals, made orthogonal by Löwdin's method, and our own script averages over energy, so counts and shares are approximate.", "A shell's centre is the mean energy of the middle 80% of its filled states, over all its element's atoms, and its marks are the means around their 10% and 90% points. Its count includes its share of the bonds, so a formally empty shell has one too.", "In our tests against measurement (in arXiv:1505.05245 and arXiv:2007.11150), r²SCAN put the d states of Zn and Cd 1.6 to 3.2 eV too high.", "Energies are from the Fermi level, and states are counted down to −12 eV, or −17 for Ba 5p and Zn 3d. A shell may have gaps between its marks, so its centre is a mean and needn't be a level. Weight in a distant band can pull a mark far out, and the centre too.", "Densities of states are of both spins, and are converged to about 5%, except beside narrow peaks and in dips. Those at the Fermi level are averaged over about 0.1 eV, so beside a steep edge they take in its tail.", "The rest of the states lies in shells that aren't named, such as most elements' outer s, or in no orbital, as between the atoms. Most metals' empty p shells aren't projected on, so their neighbours' counts and shares take in part of that weight.", "The empty d shell of Ba is projected on for the shares, and not for the counts.", "The d shell of Ba is wide enough to take in part of the neighbours' states, so its weight at the Fermi level can be too high.", "These states are calculated without spin–orbit coupling, which would split Ba 5p."], "caution": "The crystal's structure or ground state is in some doubt; see the notes after the results.", "structure": {"cell": {"a": 4.324, "c": 4.694}, "sites": [["Ba", "1a", 0, 0, 0], ["Rh", "1d", "1/3", "2/3", 0.5], ["Zn", "1f", "2/3", "1/3", 0.5]], "relaxed_in": "r²SCAN", "starting_structure": "a calculated one from the Alexandria database"}, "values": {"filled_shells": {"Ba 5p": {"electrons_per_atom": 6.0, "centre_eV": -13.46, "lower_mark_eV": -13.7, "upper_mark_eV": -13.3}, "Rh 4d": {"electrons_per_atom": 9.0, "centre_eV": -1.53, "lower_mark_eV": -2.6, "upper_mark_eV": -0.9}, "Zn 3d": {"electrons_per_atom": 10.0, "centre_eV": -7.03, "lower_mark_eV": -7.1, "upper_mark_eV": -7.0}}, "states_at_the_fermi_level_per_eV_per_atom": 0.35, "mean_states_per_eV_per_atom_in_ranges_from_the_fermi_level": {"−1.5 to 0 eV": 1.31, "−0.3 to 0 eV": 0.41, "0 to 0.3 eV": 0.39, "0 to 1.5 eV": 0.52}, "shares_at_the_fermi_level_percent": {"Rh 4d": 36, "Ba 5d": 28, "Zn 3d": 2, "the rest": 35}, "states_at_the_fermi_level_per_eV_per_atom_of_its_element": {"Ba 5d": 0.29, "Rh 4d": 0.38, "Zn 3d": 0.017}}, "ground_state": {"method": "r²SCAN", "program": "our DFT code", "energy_above_hull_meV_per_atom": 73, "magnetic_order": "none"}, "notes_on_the_results": {"notes": ["Within 1.5 eV of the Fermi level the density of states, per eV and atom and averaged over about 0.1 eV, is highest (4.02) at −1.25 eV. It stays above half of that from −1.43 to −1.02 eV. Within 1.5 eV of the Fermi level it is lowest (0.081) at −0.75 eV.", "The remaining notes are on the crystal's structure and ground state.", "Another structure of this formula, one from Alexandria in space group P4/nmm, lies 38 meV per atom below the crystal."]}, "run_times": {"this_property": ["Our DFT code, r²SCAN single point with density of states, 2 runs (3 atoms, 800 k-points, 4,536-point k-mesh for the density of states): 28 to 31 s each on 4 vCPUs (Intel Xeon).", "Of these, the runs added for the analysis of the shells (methods run: r²SCAN) used 2.1 vCPU-minutes.", "Of these, the runs added for the analysis of the Fermi level (methods run: r²SCAN) used 1.9 vCPU-minutes.", "A calculation may also rest on runs that weren't added for it."]}}